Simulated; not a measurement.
{"formula": "Si2O3(OH)2", "space_group": "C2", "property": "relaxed structure and formation energy", "method": {"name": "r²SCAN+rVV10", "program": "dft", "known_error": "On layered crystals in our tests, it missed measured formation enthalpies by 0.08 eV per atom and volumes by 1.9% on average. Its competing phases and elements may have used any of our builds. Put on one zero, their energies agreed within 0.13 meV per atom in nine of ten, but about one magnetic run in fifty ended in another state."}, "notes": ["A learned potential took the relaxation's first steps, and DFT finished it. No distortion of lower symmetry was looked for, except any that an order of spins or orbitals brings, so the crystal may be unstable against one.", "The hull is built from a list of measured and predicted phases of these elements, in the same method. Most of those were relaxed by a learned potential and then loosely by DFT, which in a few left the potential's cell as it was.", "The formation energy leaves out zero-point energy, which matters with so much hydrogen.", "A label such as H1 counts that element's sites, in the structure's order.", "The gap in r²SCAN+rVV10 is typically 20 to 30% too narrow, by our tests."], "values": {"formation_energy_eV_per_atom": -2.359, "energy_above_hull_meV_per_atom": 33, "cohesive_energy_eV_per_atom": 5.53, "band_gap_eV": 6.25, "gap_is_direct": false, "least_direct_gap_eV": 6.37, "density_g_per_cm3": 2.1, "volume_Å3_per_atom": 12.13, "magnetic_order": "none", "dimensions_of_bonding": 2, "is_polar": true, "nearest_neighbours_Å": {"H–O": 0.99, "Si–O": 1.61}, "neighbours": {"H1 and H2": "1 O at 0.99 Å, facing 1 O at 1.61 to 1.63 Å (O–H···O 169 to 175°)", "Si1 and Si2": "4 O at 1.61 to 1.62 Å [SiO₄ tetrahedron, angles 105 to 113°]", "O1, O2, O3 and O4": "2 Si at 1.61 to 1.62 Å (131 to 154° apart)", "O5 and O6": "1 H at 0.99 Å and 1 Si at 1.62 Å"}, "shortest_distances_of_other_pairs_Å": {"Si–Si": 2.94}, "lowest_mixture_of_other_formulas": [{"formula": "SiO2", "space_group": "P3_221", "share_of_atoms": 0.667, "formation_energy_eV_per_atom": -3.055, "structure_is_from": "the Materials Project"}, {"formula": "H2O", "space_group": "R-3", "share_of_atoms": 0.333, "formation_energy_eV_per_atom": -1.067, "structure_is_from": "the Materials Project"}], "energy_above_that_mixture_meV_per_atom": 33}, "measured": ["Measured on H2Si2O5 (monoclinic, P2/c): density 2060 kg/m³.", "Measured on H2Si2O5 (monoclinic, P2/c): density 2060 kg/m³, or 2.06 g/cm³.", "Measured on H2Si2O5 (phase not stated): formation enthalpy -499.2 kcal/mol (298 K).", "Measured on H2Si2O5 (phase not stated): formation enthalpy -499.2 kcal/mol, or -2.4053 eV/atom (298 K)."], "structure": {"cell": {"a": 15.924, "b": 4.911, "c": 6.016, "beta": 111.9}, "sites": [["H", "4c", 0.1573, 0, 0.4476], ["H", "4c", 0.2264, 0.2832, 0.314], ["Si", "4c", 0.0939, 0.3174, 0.9904], ["Si", "4c", 0.0941, 0.7924, 0.6921], ["O", "2a", 0, 0.4297, 0], ["O", "2b", 0, 0.6754, 0.5], ["O", "4c", 0.0694, 0.0593, 0.8115], ["O", "4c", 0.1398, 0.5582, 0.8899], ["O", "4c", 0.1616, 0.2291, 0.2561], ["O", "4c", 0.1677, 0.8584, 0.5727]], "relaxed_in": "r²SCAN+rVV10", "before_relaxation": {"source": "a calculated one from the Alexandria database", "space_group": "C2", "cell": {"a": 16.25, "b": 5.041, "c": 6.048, "beta": 111.78}, "sites": [["H", "4c", 0.1585, 0, 0.451], ["H", "4c", 0.2265, 0.2876, 0.3141], ["Si", "4c", 0.0944, 0.3198, 0.9917], ["Si", "4c", 0.0945, 0.7986, 0.693], ["O", "2a", 0, 0.4163, 0], ["O", "2b", 0, 0.6953, 0.5], ["O", "4c", 0.0746, 0.065, 0.8151], ["O", "4c", 0.1364, 0.5635, 0.8886], ["O", "4c", 0.162, 0.2377, 0.2594], ["O", "4c", 0.168, 0.8558, 0.5723]]}}, "notes_on_the_results": {"notes": ["Through its 4 O, each Si shares corners with 3 Si (Si–O–Si 131 to 154°).", "The strongest bonds, judged by their lengths, form layers, and the shortest contact between those is H–O at 1.61 Å. Between atoms other than H it is O–O at 2.60 Å.", "The formation energy is relative to H₂ molecules, diamond Si and O₂ molecules.", "Another structure of this formula, one from the Materials Project in space group Cc, lies 5 meV per atom above the crystal, which counts as a tie, and its volume is about 6% smaller.", "No moments survive from a start with parallel spins.", "The band gap is indirect, from the zone-boundary point k = (0.5, 0.5, 0) to Γ. The least direct gap lies at Γ. Here k is in the reciprocal axes of the conventional cell."]}, "run_times": {"relaxation_and_ground_state": ["The learned potential PET-MAD, first guess at the structure, which DFT may not use (18 atoms): 15 s on 4 vCPUs (AMD EPYC).", "r²SCAN+rVV10 single point (18 atoms, 48 k-points, spin-polarised): 8 s on 16 vCPUs (Intel Xeon).", "r²SCAN+rVV10 relaxation, 2 runs (18 atoms): 7 s (200 k-points, 2 steps) and 15 s (48 k-points, 9 steps) on 16 vCPUs.", "r²SCAN+rVV10 single point with band energies, 2 runs (18 atoms, 48 k-points): 7 s (bands at 28 k-points) and 18 s (bands at 105 k-points) on 16 vCPUs (Intel Xeon).", "Together these used 16 vCPU-minutes."]}}